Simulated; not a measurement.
{"formula": "ScRuZn", "space_group": "Imma", "property": "orbital make-up of the electronic states", "method": {"name": "r²SCAN, with Löwdin's projections of the states", "program": "our DFT code", "known_error": "In our tests on 61 crystals, our DFT code and VASP agreed within 0.05 eV on a centre and 1 point on a share nine times in ten, but another choice of orbitals often changes a share by 10 to 60% of itself, and typically moves a centre by 0.1 eV, or by 0.3 for an early metal's d and 0.7 for a metal's p."}, "notes": ["Our DFT code projects the states on free atoms' orbitals, made orthogonal by Löwdin's method, and our own script averages over energy, so counts and shares are approximate.", "A shell's centre is the mean energy of the middle 80% of its filled states, over all its element's atoms, and its marks are the means around their 10% and 90% points. Its count includes its share of the bonds, so a formally empty shell has one too.", "In our tests against measurement (in arXiv:1505.05245 and arXiv:2007.11150), r²SCAN put the d states of Zn and Cd 1.6 to 3.2 eV too high.", "Energies are from the Fermi level, and states are counted down to −12 eV, or −17 for Sc 3d and Zn 3d. A shell may have gaps between its marks, so its centre is a mean and needn't be a level. Weight in a distant band can pull a mark far out, and the centre too.", "Densities of states are of both spins, and are converged to about 5%, except beside narrow peaks and in dips. Those at the Fermi level are averaged over about 0.1 eV, so beside a steep edge they take in its tail.", "The rest of the states lies in shells that aren't named, such as most elements' outer s, or in no orbital, as between the atoms. Most metals' empty p shells aren't projected on, so their neighbours' counts and shares take in part of that weight.", "The d shell of Sc is wide enough to take in part of the neighbours' states, so its weight in the filled states and at the Fermi level can be too high."], "caution": "The crystal's structure or ground state is in some doubt; see the notes after the results.", "structure": {"cell": {"a": 4.996, "b": 5.286, "c": 7.323}, "sites": [["Sc", "4e", 0, 0.25, 0.6312], ["Ru", "4a", 0, 0, 0], ["Zn", "4c", 0.25, 0.25, 0.25]], "relaxed_in": "r²SCAN", "starting_structure": "a calculated one from the Alexandria database"}, "values": {"filled_shells": {"Sc 3d": {"electrons_per_atom": 1.9, "centre_eV": -1.93, "lower_mark_eV": -4.7, "upper_mark_eV": -0.3}, "Ru 4d": {"electrons_per_atom": 7.6, "centre_eV": -2.32, "lower_mark_eV": -4.2, "upper_mark_eV": -0.8}, "Zn 3d": {"electrons_per_atom": 9.9, "centre_eV": -7.38, "lower_mark_eV": -7.8, "upper_mark_eV": -7.0}}, "states_at_the_fermi_level_per_eV_per_atom": 0.73, "mean_states_per_eV_per_atom_in_ranges_from_the_fermi_level": {"−1.5 to 0 eV": 0.69, "−0.3 to 0 eV": 0.82, "0 to 0.3 eV": 0.69, "0 to 1.5 eV": 0.88}, "shares_at_the_fermi_level_percent": {"Ru 4d": 41, "Sc 3d": 35, "Zn 3d": 1, "the rest": 23}, "states_at_the_fermi_level_per_eV_per_atom_of_its_element": {"Sc 3d": 0.77, "Ru 4d": 0.9, "Zn 3d": 0.021}}, "ground_state": {"method": "r²SCAN", "program": "our DFT code", "energy_above_hull_meV_per_atom": 51, "magnetic_order": "ferromagnetic", "kind_of_order_is_decided_in_this_method": false}, "notes_on_the_results": {"notes": ["Within 1.5 eV of the Fermi level the density of states, per eV and atom and averaged over about 0.1 eV, is highest (1.26) at +1.45 eV. Within 1.5 eV of the Fermi level it is lowest (0.58) at −0.80 eV.", "The remaining notes are on the crystal's structure and ground state.", "The magnetic order is undecided, since the lowest states are too close to rank with confidence. DFT often gives a metal weak moments that the real one lacks, so this one's may not be real.", "The ground state leaves out spin–orbit coupling, which is strong on Ru, and can change or remove the moments, and with them the order and any gap."]}, "run_times": {"this_property": ["Our DFT code, r²SCAN single point with density of states (6 atoms, 10×10×10 k-mesh, 18×18×18 k-mesh for the density of states, spin-polarised): 49 s on 16 vCPUs (AMD EPYC)."]}}